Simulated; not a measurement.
{"material": "amorphous Ge₂₉Se₆₅Te₆", "family": "infrared chalcogenide glasses", "design": {"base": "Se", "second": "Te", "second_percent": 6, "third": "Ge", "third_percent": 29, "fourth": null, "fourth_percent": 0}, "nominal_atomic_percent": {"Ge": 29.0, "Se": 65.0, "Te": 6.0}, "method": "One cell of this glass, which learned potentials quenched from the melt and DFT then relaxed. One cell's values scatter about the glass's. The melts were cooled under a load, which was chosen to bring six trial glasses near their measured densities. So fast a quench leaves more disorder than a real glass has, and the composition may really crystallise or unmix. VASP then calculated the cells in r²SCAN+rVV10 at one k-point, without spin. A cell counts as relaxed if no force is over 0.15 eV/Å. A learned potential proposes how the ions follow a strain or a field, and directions in which it slides are pinned. That can leave one cell's modulus a fifth too high. The moduli are Voigt's averages, an upper bound. Neighbours are counted within 0.4 Å of the sum of their covalent radii but not across four-membered rings, and their means are over the atoms. The mean bond length averages each kind of bond's median. The formation energy is from the elements' crystals and molecules, whose runs had their own cutoff and k-meshes, with no correction. The electrons' responses are plain r²SCAN's. The spectrum is of independent electrons on a finer mesh, with the empty bands raised by HSE06's shift. Tauc's line is fitted where α is 100,000 to 400,000 per cm. The index is at 1550 nm, from that spectrum alone. The index leaves out the defects' absorption, below the Tauc gap or under 0.25 eV in r²SCAN. A nearly gapless cell's index can be a fifth from the others'.", "check_against_measurements": {"summary": "Against measurements on chalcogenide films and glasses, this method's mean error, and its root-mean-square error in a change, were: density 3% low and 4% (32 cases, and 1 with no value); Young's modulus 14% low and 20% (32 cases); index 7% high and 11% (18 cases); dielectric constant κ 4% high and 24% (8 cases, and 2 with no value); Tauc gap 22% low and 29% (27 cases). Over amorphous materials of all sorts, they were 1% high and 2% for 50 bond lengths, and 1% high and 13% for 53 coordination numbers. Between like materials the Tauc gap did no better than predicting no change. There were too few cases to judge dielectric constant κ. No formation energy or thermal conductivity was compared.", "properties": {"density": {"bar": "met", "least_change_taken_as_resolved": "10%"}, "Young's modulus": {"bar": "missed, with an error in a change of 20%, against a bar of 13% and 44% for predicting no change", "least_change_taken_as_resolved": "22%"}, "refractive index": {"bar": "missed, with an error in a change of 11%, against a bar of 3.5% and 22% for predicting no change", "least_change_taken_as_resolved": "13%"}, "mean bond length": {"bar": "missed, with an error in a change of 2.7% among films, against a bar of 2% and 22% for predicting no change", "least_change_taken_as_resolved": "4%"}, "mean coordination number": {"bar": "missed, with an error in a change of 13% (15% among films), against a bar of 10% and 69% for predicting no change", "least_change_taken_as_resolved": "17%"}}, "failed": {"Tauc gap, between like materials": "an error in a change of 29%, against a bar of 9% and 24% for predicting no change"}}, "atoms_in_the_cell": {"Ge": 29, "Se": 65, "Te": 6}, "density_g_per_cm3": 4.348, "youngs_modulus_gpa": 16.049, "mean_coordination": 2.58, "mean_bond_length_angstrom": 2.404, "formation_energy_ev_per_atom": -0.166, "static_dielectric_constant": 9.826, "refractive_index": 2.628, "tauc_gap_ev": 1.275, "bulk_modulus_gpa": 14.694, "shear_modulus_gpa": 6.088, "electronic_dielectric_constant": 6.789, "hse06_gap_between_levels_at_gamma_ev": 1.335, "failures": [], "structure_from_the_learned_potential": {"cubic_cell_side_angstrom": 14.477, "positions_angstrom": {"Ge": [[10.125, 4.064, 4.108], [7.652, 3.087, 6.532], [11.794, 3.916, 14.126], [2.32, 10.044, 10.078], [7.754, 7.813, 13.053], [8.867, 12.871, 3.376], [13.511, 10.722, 1.789], [7.5, 11.246, 12.368], [6.203, 8.688, 6.447], [11.214, 2.494, 7.193], [1.274, 1.138, 10.795], [10.515, 10.154, 4.948], [10.647, 10.085, 13.666], [0.228, 8.564, 7.406], [2.988, 12.944, 9.589], [4.171, 10.315, 4.925], [10.143, 1.504, 1.491], [8.108, 6.72, 7.77], [7.345, 14.45, 10.785], [12.822, 0.858, 9.75], [10.482, 12.837, 11.029], [5.581, 0.664, 8.307], [4.168, 12.606, 1.728], [2.235, 1.446, 2.159], [11.951, 12.078, 4.593], [2.527, 3.263, 13.47], [2.619, 4.978, 2.152], [0.418, 10.308, 5.531], [11.14, 8.677, 7.64]], "Se": [[3.065, 14.26, 11.529], [10.193, 6.925, 8.896], [5.586, 1.934, 6.325], [12.516, 5.222, 1.542], [6.216, 13.229, 12.523], [0.417, 1.026, 8.582], [4.816, 3.824, 13.685], [10.057, 8.124, 12.409], [11.947, 1.564, 14.425], [0.201, 9.319, 3.336], [4.193, 8.003, 5.368], [11.547, 2.831, 9.53], [6.131, 11.012, 6.043], [13.05, 9.272, 8.988], [6.161, 9.331, 12.106], [7.284, 4.592, 8.343], [2.516, 13.712, 3.031], [9.585, 4.379, 13.392], [13.958, 6.335, 6.926], [8.574, 10.926, 14.471], [1.919, 8.724, 12.061], [0.872, 11.838, 9.552], [12.925, 12.834, 2.575], [1.202, 4.796, 0.215], [10.235, 13.594, 5.155], [2.314, 8.285, 8.519], [0.336, 11.551, 14.431], [9.467, 0.379, 11.784], [2.072, 3.365, 11.146], [6.507, 8.208, 8.727], [9.581, 13.693, 1.229], [6.748, 13.939, 3.73], [9.769, 10.553, 7.199], [11.887, 9.155, 1.014], [3.9, 3.034, 2.751], [4.006, 6.855, 1.701], [13.29, 4.071, 12.29], [11.687, 13.341, 9.046], [12.871, 1.196, 6.235], [7.982, 7.422, 5.513], [4.43, 11.093, 9.877], [4.826, 5.749, 12.257], [3.847, 11.81, 13.918], [6.065, 1.902, 10.306], [8.785, 10.445, 3.335], [13.742, 0.58, 11.945], [10.476, 5.821, 2.502], [11.663, 8.095, 5.38], [2.208, 1.055, 14.295], [4.452, 10.405, 2.567], [7.115, 5.802, 11.87], [8.882, 11.183, 10.434], [7.569, 7.925, 0.985], [7.068, 13.318, 8.714], [11.97, 11.757, 12.588], [7.767, 3.843, 4.294], [1.229, 5.653, 3.905], [11.13, 2.019, 3.573], [10.942, 4.679, 6.241], [3.422, 14.322, 7.732], [0.02, 2.05, 2.805], [2.411, 11.558, 5.841], [9.108, 1.363, 7.137], [6.148, 13.887, 1.452], [13.543, 12.105, 6.312]], "Te": [[0.272, 5.195, 9.055], [2.219, 9.866, 14.373], [13.271, 6.377, 11.085], [6.381, 5.83, 1.66], [0.289, 3.372, 4.932], [8.189, 2.958, 0.513]]}}, "structure_relaxed_by_dft": {"cubic_cell_side_angstrom": 14.514, "positions_angstrom": {"Ge": [[10.161, 4.053, 4.15], [7.693, 3.102, 6.586], [11.742, 3.938, 14.204], [2.337, 10.12, 10.038], [7.765, 7.89, 13.111], [8.916, 12.808, 3.361], [13.546, 10.654, 1.799], [7.511, 11.316, 12.453], [6.249, 8.655, 6.416], [11.206, 2.411, 7.261], [1.278, 1.157, 10.789], [10.599, 10.109, 5.011], [10.698, 10.124, 13.672], [0.243, 8.53, 7.406], [2.986, 13.029, 9.555], [4.224, 10.291, 4.835], [10.148, 1.5, 1.565], [8.153, 6.72, 7.825], [7.326, 14.513, 10.821], [12.832, 0.889, 9.801], [10.487, 12.912, 11.076], [5.554, 0.711, 8.325], [4.183, 12.627, 1.67], [2.309, 1.471, 2.123], [11.978, 12.06, 4.644], [2.603, 3.301, 13.469], [2.626, 5.002, 2.097], [0.43, 10.291, 5.535], [11.202, 8.659, 7.725]], "Se": [[3.073, 14.3, 11.522], [10.229, 6.903, 8.968], [5.609, 1.977, 6.35], [12.54, 5.157, 1.621], [6.264, 13.329, 12.646], [0.355, 1.032, 8.565], [4.873, 3.961, 13.707], [10.076, 8.196, 12.401], [11.859, 1.569, 14.445], [0.128, 9.226, 3.372], [4.28, 7.967, 5.253], [11.573, 2.883, 9.566], [6.191, 10.979, 5.966], [13.13, 9.27, 9.028], [6.151, 9.42, 12.177], [7.323, 4.597, 8.414], [2.532, 13.748, 2.964], [9.506, 4.474, 13.63], [14.006, 6.27, 7.017], [8.627, 10.937, 0.018], [1.927, 8.809, 12.035], [0.879, 11.903, 9.483], [12.786, 12.73, 2.522], [1.176, 4.715, 0.209], [10.248, 13.59, 5.16], [2.358, 8.337, 8.508], [0.429, 11.625, 0.105], [9.453, 0.424, 11.815], [2.079, 3.402, 11.158], [6.524, 8.234, 8.714], [9.552, 13.729, 1.225], [6.742, 13.768, 3.751], [9.833, 10.533, 7.243], [12.024, 9.075, 0.852], [3.931, 3.106, 2.785], [3.927, 6.921, 1.559], [13.212, 4.084, 12.348], [11.667, 13.419, 9.079], [12.852, 1.044, 6.385], [8.04, 7.352, 5.541], [4.445, 11.182, 9.868], [4.834, 5.876, 12.271], [3.884, 11.845, 13.857], [6.034, 1.923, 10.344], [8.957, 10.377, 3.297], [13.793, 0.608, 11.979], [10.534, 5.841, 2.584], [11.755, 8.063, 5.474], [2.429, 1.076, 14.298], [4.502, 10.415, 2.471], [7.108, 5.944, 11.81], [8.847, 11.288, 10.491], [7.534, 8.012, 1.031], [6.986, 13.348, 8.773], [11.993, 11.835, 12.626], [7.799, 3.793, 4.309], [1.142, 5.708, 3.788], [11.198, 2.021, 3.61], [10.971, 4.604, 6.302], [3.386, 14.441, 7.717], [0.077, 2.05, 2.746], [2.451, 11.53, 5.748], [9.083, 1.322, 7.188], [6.168, 13.922, 1.468], [13.664, 12.181, 6.268]], "Te": [[0.267, 5.28, 9.224], [2.258, 9.909, 14.358], [13.187, 6.429, 11.202], [6.331, 5.964, 1.765], [0.357, 3.433, 4.818], [8.198, 3.101, 0.846]]}}, "run_times": ["melt and quench on a learned NEP in LAMMPS, and an anneal on PET-MAD-S 1.6, 6 runs (100 atoms): 1,108 to 1,521 s each on 4 vCPUs (AMD EPYC).", "r²SCAN+rVV10 relaxation in VASP, 6 runs (100 atoms): 344 to 3,184 s each on 16 vCPUs (AMD EPYC, Intel Xeon).", "r²SCAN response to a field in VASP, 4 runs (100 atoms): 2,121 to 2,799 s each on 16 vCPUs (AMD EPYC, Intel Xeon).", "r²SCAN+rVV10 force constants in VASP, 4 runs (100 atoms): 357 to 1,130 s each on 16 vCPUs (AMD EPYC, Intel Xeon).", "r²SCAN+rVV10 elastic constants in VASP, 6 runs (100 atoms): 970 to 1,859 s each on 16 vCPUs (AMD EPYC).", "HSE06 levels in VASP, 4 runs (100 atoms): 129 to 296 s each on 16 vCPUs (AMD EPYC, Intel Xeon).", "r²SCAN optical spectrum in VASP, 4 runs (100 atoms): 439 to 660 s each on 16 vCPUs (AMD EPYC)."]}